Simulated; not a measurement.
{"formula": "B6O", "space_group": "R-3m", "property": "dielectric response", "method": {"name": "r²SCAN perturbation theory, at 0 K", "program": "dft", "known_error": "In our tests against measurements, in r²SCAN, electronic permittivities of main-group and closed-shell compounds were typically 4% too high (65 crystals), and static ones under 20 were 4% off (85, mostly measured at room temperature)."}, "notes": ["The indices and the reflectance, at normal incidence, hold well below the gap and above the vibrations, and the polarisability is by Clausius and Mossotti's relation. A single permittivity is a mean over directions, and the single index and the reflectance follow from the mean electronic permittivity. The principal indices are listed lowest first, and the birefringence is their spread.", "Tensors have x along a and y in the plane of a and b, and a Born tensor is that of the atom at its site's listed position, with a row for each direction of the field. An element's sites are numbered in the structure's order.", "The listed frequencies are harmonic, at Γ and transverse, with each degenerate set given once. Stability away from Γ wasn't calculated.", "The remaining notes are on the crystal's structure and ground state.", "The gap in r²SCAN is typically 20 to 30% too narrow, by our tests."], "values": {"static_permittivity": 6.26, "electronic_permittivity": 5.59, "ionic_permittivity": 0.67, "refractive_index": 2.36, "principal_refractive_indices": [2.315, 2.315, 2.459], "birefringence": 0.143, "reflectance_below_the_gap": 0.164, "electronic_polarisability_Å3_per_formula_unit": 7.38, "static_permittivity_tensor": [[6.27, 0, 0], [0, 6.27, 0], [0, 0, 6.23]], "electronic_permittivity_tensor": [[5.36, 0, 0], [0, 5.36, 0], [0, 0, 6.05]], "born_charges_e": [{"site": "B1", "mean": -0.12, "tensor": [[-0.01, -0.17, -0.25], [-0.17, -0.21, 0.15], [-0.18, 0.1, -0.14]]}, {"site": "B2", "mean": 0.76, "tensor": [[1.44, -0.8, 0.19], [-0.8, 0.51, -0.11], [-0.06, 0.03, 0.34]]}, {"site": "O", "mean": -1.93, "tensor": [[-2.59, 0, 0], [0, -2.59, 0], [0, 0, -0.6]]}], "infrared_active_frequencies_cm-1": [417, 564, 601, 728, 798, 800, 893, 912, 1042, 1051], "permittivity_that_each_adds": [0.04, 0.0, 0.0, 0.03, 0.02, 0.01, 0.09, 0.0, 0.48, 0.0], "other_optical_frequencies_cm-1": [383, 511, 534, 556, 566, 745, 746, 799, 816, 837, 842, 877, 1061, 1105, 1135, 1152], "highest_polar_longitudinal_frequency_cm-1": 1113}, "structure": {"cell": {"a": 5.372, "c": 12.28}, "sites": [["B", "18h", 0.1104, 0.8896, 0.3875], ["B", "18h", 0.1581, 0.8419, 0.1404], ["O", "6c", 0, 0, 0.122]], "relaxed_in": "r²SCAN", "starting_structure": "a measured one from the Crystallography Open Database"}, "ground_state": {"method": "r²SCAN", "program": "dft", "energy_above_hull_meV_per_atom": 0, "magnetic_order": "none"}, "notes_on_the_results": {"notes": ["Of the 0.67 that the ions add to the mean permittivity, 0.48 comes from the vibration at 1042 cm⁻¹ (kinetic energy 81% B and 19% O) and 0.09 from that at 893 cm⁻¹ (66% B and 34% O). The polar vibrations' mean frequency, weighted by what each adds and taken over inverse squares, is 869 cm⁻¹.", "The lowest optical vibration's kinetic energy is 94% O, and the highest one's 100% B.", "The structure's symmetry forbids piezoelectricity."]}, "run_times": {"this_property": ["r²SCAN DFPT Γ-point phonons, permittivity and Born charges with their ground state (14 atoms, 175 k-points, 288-point k-mesh for the field's response in a reduced basis): 2.3 min on 16 vCPUs (Intel Xeon)."]}}